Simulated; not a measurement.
{"formula": "LiSrIBr2", "space_group": "P2_1/m", "property": "refractive index and optical absorption", "method": {"name": "r²SCAN+rVV10 by independent particles, moved to HSE06's gap, without excitons, local fields, phonons or spin–orbit coupling", "program": "dft", "known_error": "In our tests on 54 crystals with direct gaps over 1.2 eV, it missed the refractive index measured below the gap by 3% on average, while Abbe numbers were about a quarter too high, and absorption near the edge was often only half the measured."}, "notes": ["If p, d or f levels of I form a band edge, spin–orbit coupling mixes them, which can shrink the spread between polarisations.", "The onsets rest on HSE06's gap, which is too narrow in such halides, and leave out excitons, which lower a real edge and so take back part of that error. In our tests on five, that gap lay from 1.5 eV under the measured edge of absorption to 0.3 above it.", "The remaining notes are on the crystal's structure and ground state.", "The gap of a halide in r²SCAN+rVV10 is typically 25 to 35% too narrow, by our tests.", "With spin–orbit coupling a gap in r²SCAN+rVV10 is usually too narrow, so it needn't be nearer the real one than the gap without."], "caution": "Some of these results are doubtful; see the notes after them.", "values": {"refractive_index_at_long_wavelengths": 1.75, "electronic_permittivity": 3.08, "refractive_index_at_589_nm": 1.79, "refractive_index_at_589_nm_by_polarisation": {"at 28° from c": 1.78, "along b": 1.79, "at 29° from a": 1.81}, "birefringence_at_long_wavelengths": 0.028, "birefringence_at_589_nm": 0.031, "abbe_number": 30, "onset_of_direct_absorption_at_1_per_μm_eV": 5.43, "onset_above_band_gap_eV": 0.18, "onset_of_direct_absorption_at_10_per_μm_eV": 5.74, "direct_absorption_at_589_nm_per_μm": 0, "efficiency_of_an_ideal_solar_cell_0.5_μm_thick_by_direct_absorption_percent": 0.0}, "structure": {"cell": {"a": 8.001, "b": 4.75, "c": 9.38, "beta": 91.38}, "sites": [["Li", "2e", 0.0802, 0.25, 0.0865], ["Sr", "2e", 0.7486, 0.25, 0.6022], ["I", "2e", 0.5146, 0.25, 0.3059], ["Br", "2e", 0.0075, 0.25, 0.3486], ["Br", "2e", 0.8113, 0.25, 0.938]], "relaxed_in": "r²SCAN+rVV10", "starting_structure": "a calculated one from the Alexandria database"}, "ground_state": {"method": "r²SCAN+rVV10", "program": "dft", "energy_above_hull_meV_per_atom": 72, "magnetic_order": "none"}, "notes_on_the_results": {"notes": ["Every transition is moved up by 0.53 eV, which makes the least direct gap 5.27 eV, as in HSE06. The band gap in HSE06 is 5.25 eV, and without phonons nothing is absorbed between the two.", "The transition across r²SCAN+rVV10's least direct gap, at Γ, is allowed: its Kane energy 2|p|²/m is 1.37 eV, as a mean over polarisations.", "Some polarisation reaches 1 per μm at 5.30 eV, and at 5.49 eV all of them do, a spread of 0.19 eV. The first polarisation lies at 18° from c and the last along b, 90° apart.", "Up to 12 eV, the mean ε₂, smoothed by 0.1 eV, has a peak of 5.8 at 8.3 eV.", "Spin–orbit coupling, which is left out, narrows the least direct gap by 0.26 eV, and may move the onsets by as much."]}, "run_times": {"this_property": ["HSE06 single point with band energies (10 atoms, 18 k-points, bands at 10 k-points): 19 s on 16 vCPUs (Intel Xeon).", "r²SCAN+rVV10 single point with independent-particle optics (10 atoms, 54 k-points, 115 bands, k·p interpolation between the k-points): 96 s on 4 vCPUs (Intel Xeon).", "r²SCAN+rVV10 single point with independent-particle optics (10 atoms, 54 k-points, 1 k-point for the optics, 43 empty bands): 42 s on 4 vCPUs (Intel Xeon).", "Together these used 14 vCPU-minutes."]}}